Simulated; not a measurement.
{"formula": "SrAu2O4", "space_group": "I4_1/a", "property": "Seebeck coefficient against doping and temperature", "of": {"carriers": "holes"}, "method": {"name": "Boltzmann equation at a constant relaxation time, on HSE06's bands with spin–orbit coupling, as our own script fitted them to its levels and r²SCAN's", "program": "The DFT code and BoltzTraP2 26.3.1"}, "notes": ["BoltzTraP2 interpolated the bands from 64 k-points that symmetry leaves distinct, and misses further points near the edges by about 1 meV.", "Each mass is that of one parabolic band with as many holes and the same conductivity or Seebeck coefficient.", "The values without an axis are for grains of all orientations side by side.", "While one sign of carrier conducts, the coefficient depends on how the relaxation time changes with energy, and not on its length. The second set of values has scattering in proportion to the density of states, which in doped crystals missed measurements by more, nearly always falling short, and sometimes had the wrong sign.", "Doping only moves the Fermi level in the static crystal's bands, which is crude at 10²¹ per cm³. Phonon drag and polarons are left out, and whether the crystal can be so doped or so heated isn't calculated.", "The remaining notes are on the crystal's structure and ground state.", "In our tests on compounds of Rh, Ir, Pd, Pt or Au with oxygen or a halogen, the gap in r²SCAN was typically 30 to 50% narrower than HSE06's, which may itself be too wide.", "With spin–orbit coupling a gap in r²SCAN is usually too narrow, so it needn't be nearer the real one than the gap without."], "caution": "Some of these results are doubtful; see the notes after them.", "values": {"net_doping_per_cm3": [1e+18, 1e+19, 1e+20, 1e+21], "seebeck_coefficient_microvolt_per_K": {"300 K": [664, 467, 285, 165], "600 K": [820, 622, 425, 240], "900 K": [866, 668, 470, 275]}, "seebeck_coefficient_with_scattering_by_density_of_states_microvolt_per_K": {"300 K": [544, 346, 158, 24], "600 K": [700, 502, 306, 139], "900 K": [783, 585, 388, 206]}, "seebeck_coefficient_by_axis_microvolt_per_K": {"a": {"300 K": [655, 459, 278, 168], "600 K": [820, 622, 426, 242], "900 K": [867, 669, 471, 275]}, "c": {"300 K": [674, 478, 294, 162], "600 K": [819, 621, 424, 237], "900 K": [866, 668, 470, 274]}}, "conductivity_over_relaxation_time_1e18_per_ohm_m_s": {"300 K": [0.0068, 0.067, 0.62, 4.2], "600 K": [0.0039, 0.039, 0.38, 3.5], "900 K": [0.0033, 0.033, 0.32, 3.1]}, "conductivity_over_relaxation_time_by_axis_1e18_per_ohm_m_s": {"a": {"300 K": [0.0056, 0.055, 0.5, 3.3], "600 K": [0.0031, 0.031, 0.31, 2.8], "900 K": [0.0026, 0.026, 0.26, 2.5]}, "c": {"300 K": [0.0091, 0.091, 0.85, 6.2], "600 K": [0.0054, 0.054, 0.53, 4.9], "900 K": [0.0045, 0.045, 0.45, 4.3]}}, "fermi_level_below_the_valence_band_top_eV": {"300 K": [-0.13, -0.07, -0.01, 0.07], "600 K": [-0.35, -0.23, -0.11, 0.02], "900 K": [-0.59, -0.41, -0.23, -0.05]}, "conductivity_mass_in_electron_masses": {"300 K": [4.2, 4.2, 4.6, 6.6], "600 K": [7.3, 7.3, 7.4, 8.0], "900 K": [8.7, 8.7, 8.7, 9.0]}, "seebeck_mass_in_electron_masses": {"300 K": [3.7, 3.8, 4.2, 7.0], "600 K": [6.2, 6.3, 6.3, 6.7], "900 K": [6.0, 6.0, 6.0, 6.0]}, "highest_power_factor_over_relaxation_time_1e10_W_per_m_K2_s": {"300 K": 12, "600 K": 20, "900 K": 24}, "doping_at_that_power_factor_per_cm3": {"300 K": 1e+21, "600 K": 1e+21, "900 K": 1e+21}, "seebeck_coefficient_at_that_power_factor_microvolt_per_K": {"300 K": 165, "600 K": 240, "900 K": 275}, "gap_of_these_bands_eV": 3.14}, "structure": {"origin_choice": 2, "cell": {"a": 6.213, "c": 10.188}, "sites": [["Sr", "4a", 0, 0.25, 0.125], ["Au", "8d", 0, 0, 0.5], ["O", "16f", 0.151, 0.4692, 0.3268]], "relaxed_in": "r²SCAN", "starting_structure": "a measured one from the Crystallography Open Database"}, "ground_state": {"method": "r²SCAN", "program": "dft", "energy_above_hull_meV_per_atom": 0, "magnetic_order": "none"}, "notes_on_the_results": {"notes": ["The bands are r²SCAN's, corrected by a fit to HSE06's own levels at 35 k-points. Near the edges the fit misses a point that is left out of it by about 5 meV, on average.", "The bands have a gap of 3.14 eV, against a gap of 1.84 eV in r²SCAN with spin–orbit coupling.", "Within 0.3 eV of their top, the valence bands have maxima at Γ (one valley), at Γ (one valley, 0.10 eV lower), at the zone-boundary point k = (0.5, 0.5, 0) (2 valleys, 0.19 eV lower) and at a point near k = (0.03, 0.19, 0) (one valley, 0.24 eV lower). Here k is in the reciprocal axes of the conventional cell. Valleys with a barrier of under 15 meV between them count as one.", "The highest power factor is sought among the dopings of 10¹⁷ to 10²¹ per cm³ that give the coefficient the carriers' own sign, and leave the Fermi level within 0.5 eV of the gap. At 300, 600 and 900 K it is still rising at one of those limits."], "on_the_method": {"known_error": "In our only tests with gaps over 1 eV in r²SCAN, on three oxides and TiCoSb, whose gaps reach 2.2 eV, it fell short of all 14 measured coefficients, typically by a third."}}, "run_times": {"this_property": ["r²SCAN+SOC single point with band energies, 4 runs (14 atoms, 4×4×4 k-mesh): from 9 s (bands at 4 k-points) to 36 s (bands at 70 k-points) on 16 vCPUs, summing to 76 s.", "Gaussian-process model of a hybrid's correction to the bands, 3 runs: 1 s each on 4 vCPUs (AMD EPYC), summing to 3 s.", "HSE06+SOC single point with band energies, 2 runs (14 atoms, 16 k-points, light settings): 96 s (bands at 12 k-points) and 2.0 min (bands at 18 k-points) on 16 vCPUs (AMD EPYC).", "BoltzTraP2, band interpolation and Boltzmann transport (14 atoms, 13 bands, 64 irreducible k-points): 6 s on 4 vCPUs (AMD EPYC).", "BoltzTraP2, band interpolation and search for valleys (14 atoms, 13 bands, 64 irreducible k-points): 2 s on 4 vCPUs (AMD EPYC).", "Together these used 79 vCPU-minutes."]}}